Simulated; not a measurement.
{"formula": "Mg4PdPt2Ag", "space_group": "R-3m", "property": "surface energy and work function", "of": {"face": "(0 0 0 1)", "termination": "half a plane of Ag, with Mg at 0.97 Å beneath it as cut"}, "method": {"name": "r²SCAN on a slab", "program": "dft", "known_error": "In our r²SCAN tests, work functions were 0.2 eV too low on average and up to 0.7 (37 faces of 16 crystals), and five elements' mean surface energies within 21% of measurement; compounds' are untested."}, "notes": ["The surface stress is rough: in our test on one face of a metal, it went from 0.8 to 1.9 N/m with the mesh and the thickness.", "The cut leaves half of one plane on each side, and a face that ends in a whole plane can have very different values.", "The cut breaks 22.8 Mg–Ag (2.77 to 2.80 Å), 17.1 Mg–Mg (3.24 Å), 17.1 Pt–Ag (3.17 Å) and 11.4 Mg–Pt (2.79 Å) bonds per nm², for the two new faces together.", "The slab is bare and stoichiometric. A learned potential (PET-OMat) chose its cut and starting positions, from which r²SCAN relaxed it. A reconstruction may have been missed, and no other thickness was tried.", "The values leave out spin–orbit coupling."], "structure": {"cell": {"a": 4.497, "c": 22.033}, "sites": [["Mg", "6c", 0, 0, 0.1227], ["Mg", "6c", 0, 0, 0.3727], ["Pd", "3a", 0, 0, 0], ["Pt", "6c", 0, 0, 0.2492], ["Ag", "3b", 0, 0, 0.5]], "relaxed_in": "r²SCAN", "starting_structure": "a calculated one from the Alexandria database", "slab": {"atoms": 32, "thickness_A": 14.7, "surface_cell": {"a": 4.5, "b": 7.79, "gamma": 90.0}}}, "values": {"surface_energy_J_per_m2": 1.13, "work_function_eV": 3.87, "tensile_surface_stress_averaged_over_directions_N_per_m": 1.9, "outer_atoms_move_out_from_slab_middle_A": {"Ag": -0.27}}, "ground_state": {"method": "r²SCAN", "program": "dft", "energy_above_hull_meV_per_atom": 7, "magnetic_order": "none"}, "notes_on_the_results": {"notes": ["Another cut of this face gives 1.18 J/m², as the mean of its two sides."]}, "run_times": {"this_property": ["The learned potential PET-OMat, first guess at the structure, which DFT may not use (8 atoms): 10 s on 4 vCPUs (AMD EPYC).", "The learned potential PET-OMat, screening and relaxations of candidate slabs, 3 runs (at most 112 atoms): from 51 s (1 face) to 2.1 min (15 faces) on 16 vCPUs, summing to 3.9 min.", "r²SCAN relaxation in a fixed cell, 6 runs (cell with vacuum): from 16 s (16 atoms, 81 k-points, 3 steps) to 3.2 min (48 atoms, 25 k-points, 4 steps) on 16 vCPUs, summing to 8.0 min.", "r²SCAN single point, 10 runs: from 32 s (32 atoms, 91 k-points, cell with vacuum) to 4.5 min (48 atoms, 49 k-points, cell with vacuum) on 16 vCPUs, summing to 15 min.", "r²SCAN single point, 2 runs (8 atoms): 69 s (1,521 k-points) and 2.2 min (1,547 k-points) on 4 vCPUs (Intel Xeon).", "Together these used 7.5 vCPU-hours.", "These runs were for 6 cuts of its faces together."]}}